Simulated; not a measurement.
{"formula": "La2Pd2In3", "space_group": "C2/m", "property": "relaxed structure and formation energy", "method": {"name": "r²SCAN", "program": "dft", "known_error": "On alloys and other crystals with few anions or none in our tests, it missed measured formation enthalpies by 0.05 eV per atom and volumes by 1.5% on average. Its competing phases and elements may have used any of our builds. Put on one zero, their energies agreed within 0.13 meV per atom in nine of ten, but about one magnetic run in fifty ended in another state."}, "notes": ["A learned potential took the relaxation's first steps, and DFT finished it. No distortion of lower symmetry was looked for, except any that an order of spins or orbitals brings, so the crystal may be unstable against one.", "The hull is built from a list of measured and predicted phases of these elements, in the same method. Most of those were relaxed by a learned potential and then loosely by DFT, which in a few left the potential's cell as it was.", "In our tests the cohesive energies of 22 transition metals missed by 0.4 eV per atom on average, and a compound carries its elements' errors in proportion.", "The states at the Fermi level are averaged over about 0.1 eV.", "A label such as In1 counts that element's sites, in the structure's order.", "The formation energy is relative to double hcp La, fcc Pd (ferromagnetic in r²SCAN, unlike the real metal; the moments lower that metal by about 10 meV per Pd atom) and tetragonal In.", "Our list of phases has no other structure of this formula, so none was compared."], "structure": {"cell": {"a": 10.667, "b": 4.591, "c": 7.532, "beta": 113.81}, "sites": [["La", "4i", 0.3552, 0, 0.2131], ["Pd", "4i", 0.3584, 0, 0.7841], ["In", "2a", 0, 0, 0], ["In", "4i", 0.1268, 0, 0.4405]], "relaxed_in": "r²SCAN", "before_relaxation": {"source": "a calculated one from the Alexandria database", "space_group": "C2/m", "cell": {"a": 10.647, "b": 4.634, "c": 7.537, "beta": 113.42}, "sites": [["La", "4i", 0.3547, 0, 0.2137], ["Pd", "4i", 0.3586, 0, 0.7879], ["In", "2a", 0, 0, 0], ["In", "4i", 0.1255, 0, 0.4415]]}}, "values": {"formation_energy_eV_per_atom": -0.769, "energy_above_hull_meV_per_atom": 54, "cohesive_energy_eV_per_atom": 4.09, "band_gap_eV": 0.0, "states_at_fermi_level_per_eV_per_atom": 0.63, "unenhanced_sommerfeld_coefficient_mJ_per_K2_per_mol_of_atoms": 1.5, "density_g_per_cm3": 8.22, "volume_Å3_per_atom": 24.11, "magnetic_order": "none", "dimensions_of_bonding": 3, "is_polar": false, "nearest_neighbours_Å": {"Pd–In": 2.76, "La–Pd": 3.05}, "neighbours": {"La": "4 Pd (1 at 3.05, 2 at 3.24 and 1 at 3.25 Å), 8 In at 3.42 to 3.55 Å and 2 La at 3.85 Å", "Pd": "5 In (1 at 2.76, 2 at 2.87 and 2 at 2.89 Å) and 4 La (1 at 3.05, 2 at 3.24 and 1 at 3.25 Å)", "In1": "4 Pd at 2.87 Å, 2 In at 3.04 Å and 6 La (2 at 3.47 and 4 at 3.50 Å)", "In2": "3 Pd (1 at 2.76 and 2 at 2.89 Å), 4 In (1 at 3.04, 1 at 3.18 and 2 at 3.33 Å) and 5 La (2 at 3.42, 1 at 3.50 and 2 at 3.55 Å)"}, "shortest_distances_of_other_pairs_Å": {"Pd–Pd": 3.43}, "lowest_mixture_of_other_formulas": [{"formula": "LaPdIn", "space_group": "P-62m", "share_of_atoms": 0.459, "formation_energy_eV_per_atom": -0.886, "structure_is_from": "OQMD"}, {"formula": "La5Pd6In11", "space_group": "Cmmm", "share_of_atoms": 0.449, "formation_energy_eV_per_atom": -0.775, "structure_is_by_analogy": true}, {"formula": "La3PdIn5", "space_group": "P-62m", "share_of_atoms": 0.092, "formation_energy_eV_per_atom": -0.748, "structure_is_by_analogy": true}], "energy_above_that_mixture_meV_per_atom": 54}, "notes_on_the_results": {"notes": ["No lower state came from starting with parallel or opposed spins."]}, "run_times": {"relaxation_and_ground_state": ["The learned potential PET-MAD, first guess at the structure, which DFT may not use (7 atoms): 13 s on 4 vCPUs (Intel Xeon).", "r²SCAN single point, 9 runs (7 atoms): from 9 s (192 k-points, light settings) to 62 s (200 k-points, spin-polarised, light settings) on 4 vCPUs (Intel Xeon), summing to 4.3 min.", "r²SCAN single point, 5 runs: from 12 s (7 atoms, 525 k-points) to 26 s (14 atoms, 120 k-points, spin-polarised, light settings) on 16 vCPUs (Intel Xeon), summing to 97 s.", "r²SCAN relaxation, 2 runs (7 atoms): 18 s (240 k-points, 6 steps) and 27 s (525 k-points, 5 steps) on 16 vCPUs (Intel Xeon).", "r²SCAN single point with band energies (7 atoms, 288 k-points, bands at 386 k-points): 18 s on 16 vCPUs (Intel Xeon).", "Together these used 61 vCPU-minutes."]}}